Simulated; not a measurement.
{"property": "adsorption energy", "adsorbate": "HBr", "adsorbate_name": "hydrogen bromide", "adsorbate_formula": "HBr", "surface": "bare rutile TiO₂(110)", "series": ["Adsorption of the hydrides of Ge, As, Se and Br on bare rutile TiO₂(110), changing the element", "Adsorption of the hydrogen halides on bare rutile TiO₂(110), changing the halogen", "Adsorption of HBr on the bare (110) faces of rutile oxides, changing the metal", "Adsorption of HBr on bare TiO₂ and SrTiO₃, changing the form and face", "Adsorption of HBr on rutile TiO₂(110), changing how the surface is ended"], "definition": "The energy of the slab with one adsorbate, less those of the relaxed clean slab and the free adsorbate, so that a negative one means binding. It has no zero-point, thermal or spin–orbit term.", "method": "Plane-wave PAW DFT, with a dipole correction and Gaussian smearing of 0.01 eV, extrapolated to none. r²SCAN+rVV10 relaxed the slabs at a cutoff of 570 eV with a shifted 2×2 mesh. rev-vdW-DF2, RPBE-D3, HSE06-D3 and ωB97M-V are self-consistent single points on those structures, at 510 eV (570 for ωB97M-V). D3 is the dftd3 library's, with zero damping for RPBE and Becke–Johnson damping for HSE06. The free adsorbate is in a box, at Γ. The DFT code's cutoffs are the middle of a smooth edge, and its single points have its search for lower electronic states. The slab's runs have no spin, and that with the adsorbate was tested for a magnetic state.", "slab": "The slab was cut from the bulk crystal, with 3 trilayers, of which the lowest is held. Its back has split water, which stands in for the crystal below. Its cell has 78 O, 12 H and 36 Ti, and one adsorbate on one side, which is 0.87 per nm².", "search": "The learned potential PET-MAD with D3 proposed poses from 80 starts and 24 further moves, and a second search proposed other sites for a product. DFT took a few steps in 14 trials, and went on to relax 11. The search was for the whole molecule, and didn't look for its reactions, whose products may lie much lower. Starts were put in contact, so a barrier may lie between the gas and a structure here.", "known_errors": "Against 25 measured energies of small molecules on bare MgO, TiO₂ and ZnO, r²SCAN+rVV10 passed our check. It missed them by 0.12 eV on average (20% of their mean), always binding too strongly, and changes between like cases by 0.08 eV (23%). The other methods' errors in the energies were 9% in rev-vdW-DF2, 17% in RPBE-D3, 24% in HSE06-D3 and 19% in ωB97M-V. None of those adsorbates split or took the slab's atoms, so this case counts as unchecked. In 76 adsorptions of molecules on silicon and, less often, its oxide and nitride, mostly weak ones, the mean differences from our values corrected to CCSD(T) were 8% (0.05 eV) for r²SCAN+rVV10, 10% for rev-vdW-DF2, 12% for ωB97M-V, 15% for RPBE-D3 and 17% for HSE06-D3. In 70 random cases, two searches that were at least as thorough as this one differed by over 0.05 eV in five (by up to 1.2 eV, or about 50%), and in a sixth only one of them found a minimum with the molecule whole. So a lower structure is missed in a few per cent or more. In 25 cases, 1.3 to 2 times the area moved the energy by 0.02 eV on average (1%), and 0.19 at most. In 27 cases on nine crystalline faces, a slab half as thick again moved it by 0.01 eV on average (1%) and 0.08 at most, but on rutile TiO₂(110) the thickness moved it by up to 0.3 eV (12%).", "notes": ["Binding on this face swings with the number of layers. On the bare slab, split water is bound about 0.1 eV (8%) more strongly than the mean for six and seven layers, and NH₃ within 2% of it. The slab's highest filled level lies in its lower half, about 0.3 eV inside the upper half's gap."], "outcome": "No start stayed whole when DFT relaxed it, even one that began with no bond to the surface, so there is no value for the whole adsorbate. The rest is for the lowest product of those starts or of the same at other sites, which needn't be the lowest that there is.", "energy_of_that_product_eV": {"r²SCAN+rVV10": -1.6, "rev-vdW-DF2": -1.38, "RPBE-D3": -1.36, "HSE06-D3": -1.72, "ωB97M-V": -1.6}, "agreement": "The 5 functionals agree on the sign. They span 0.36 eV, or 22% of r²SCAN+rVV10's value.", "in_r²SCAN+rVV10": {"geometry": {"about": "A bond here is a distance within 0.4 Å of the sum of two covalent radii, or 0.3 Å with H.", "binding": "It is split into Br (bonded to the surface's Ti) and H (bonded to the surface's O). Within the adsorbate 1 Br–H bond opened.", "bonds_to_the_surface": {"adsorbate Br to surface Ti (which had bonds to 5 O)": {"ang": [2.44], "bond_index_ICOBI": [0.88]}, "adsorbate H to surface O (which had bonds to 2 Ti)": {"ang": [0.97], "bond_index_ICOBI": [0.74]}}, "hydrogen_bonds_ang": [{"surface O–H···Br": 2.5}], "height_of_its_lowest_Br_over_the_outermost_O_ang": 1.38, "largest_move_in_the_slab_but_for_H_ang": {"Ti": 0.38}, "shortest_distance_to_its_periodic_images_ang": 9.76}, "rVV10's_term_within_the_whole_eV": -0.22, "bader_charges_e": {"net_on_the_adsorbate's_atoms": 0.08, "at_its_closest_bonds_before_and_after": {"adsorbate Br": [-0.13, -0.53], "surface Ti (which had bonds to 5 O)": [2.33, 2.29], "adsorbate H": [0.13, 0.61], "surface O (which had bonds to 2 Ti)": [-1.04, -1.24]}}, "dipole_of_the_free_adsorbate_debye": 0.83, "shift_of_the_vacuum_level_on_adsorption_eV": 0.13, "structure": {"about": "In Å, from the slab's nearest atom, with z along the outward normal.", "cell_ang": [[10.972, 0.0, 0.0], [3.312, 10.46, 0.0], [0.0, 0.0, 27.0]], "adsorbate": ["Br -1.81 2.48 1.35", "H -0.39 0.53 0.72"], "nearest_atoms_of_the_slab": ["O 0.00 0.00 0.00", "Ti -1.89 2.58 -1.09", "Ti -1.26 -0.98 -1.22", "Ti 1.31 0.90 -1.22", "O -2.37 0.69 -1.24", "O 0.06 2.46 -1.24", "O -2.36 -1.76 -0.06", "O 2.39 1.72 -0.06", "O -1.41 4.46 -1.20", "O -3.83 2.69 -1.20", "O 0.05 -0.07 -2.59", "O 0.02 -2.52 -1.15", "O 2.39 -0.78 -1.15", "O -3.80 5.19 -0.04"]}}, "orbital_levels_from_the_vacuum_eV": {"about": "A thin slab's edges differ from a thick crystal's, and may be those of either face. An empty level within 1.2 eV of the vacuum is left out.", "r²SCAN+rVV10": {"clean_slab_over_the_whole_zone": {"highest_filled": -7.53, "lowest_empty": -5.3}, "free_adsorbate": {"highest_filled": -7.74}, "clean_slab_on_the_mesh": {"highest_filled": -7.59, "lowest_empty": -5.22}, "with_the_adsorbate_on_the_mesh": {"highest_filled": -7.7, "lowest_empty": -5.3, "shares_of_those_on_the_adsorbate": [0.81, 0.0]}}, "HSE06": {"clean_slab_over_the_whole_zone": {"highest_filled": -8.26, "lowest_empty": -4.88}, "free_adsorbate": {"highest_filled": -8.37}, "clean_slab_on_the_mesh": {"highest_filled": -8.33, "lowest_empty": -4.82}, "with_the_adsorbate_on_the_mesh": {"highest_filled": -8.22, "lowest_empty": -4.9, "shares_of_those_on_the_adsorbate": [0.84, 0.0]}}}, "runs_below": "They are those on the slab with its adsorbate, and any that ran out of memory. The references' had like inputs, and are left out with their warnings. The first steps were stopped after six on purpose, which the DFT code can call a failure.", "run_times": ["search for poses with the learned potential PET-MAD-S 1.6.0 and D3 (128 atoms): 535 s on 16 vCPUs (Intel Xeon).", "r²SCAN+rVV10 first steps from several poses in the DFT code, 4 runs (128 atoms): 202 to 899 s each on 8 vCPUs (AMD EPYC).", "r²SCAN+rVV10 relaxation, 11 runs (128 atoms): 275 to 888 s each on 8 vCPUs (AMD EPYC, Intel Xeon).", "relaxations with a learned potential, and not DFT (128 atoms): 16 s on one shared H100.", "r²SCAN+rVV10 single point (128 atoms): 474 s on 16 vCPUs (AMD EPYC).", "rev-vdW-DF2 and RPBE single points (128 atoms): 89 s on 8 vCPUs (AMD EPYC).", "HSE06 single point (128 atoms): 25 s on one H200.", "ωB97M-V single point (128 atoms): 65 s on one H200."]}